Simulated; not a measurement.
{"formula": "As2Se3", "space_group": "R-3m", "property": "quasiparticle band gap", "method": {"name": "G₀W₀ from r²SCAN, without phonons or spin–orbit coupling, but for the values that name the coupling", "program": "dft", "known_error": "In our tests on 44 semiconductors without heavy atoms, none an oxide, G₀W₀ from r²SCAN missed the measured band gap by 0.15 eV on average, and was more often too wide."}, "notes": ["For the gap with spin–orbit coupling, each band edge is moved as the coupling moves it in r²SCAN.", "The DFT code gives the quasiparticle levels, and our own scripts extrapolate them in plane waves and k-points and interpolate them onto a denser mesh of k-points.", "Coordinates of k are in the reciprocal axes of the conventional cell."], "caution": "Some of these results are doubtful; see the notes after them.", "values": {"band_gap_eV": 0.75, "gap_type": "direct, or nearly so", "valence_top_at": "Γ", "conduction_bottom_at": "Γ", "least_direct_gap_eV": 0.75, "numerical_error_eV": 0.06, "quasiparticle_weight_at_valence_top": 0.75, "quasiparticle_weight_at_conduction_bottom": 0.77, "gap_between_the_same_states_in_r²SCAN_eV": 0.58, "gap_between_the_same_states_with_bare_exchange_eV": 4.2, "band_gap_with_spin_orbit_eV": 0.68, "least_direct_gap_with_spin_orbit_eV": 0.68}, "measured": ["Measured on As2Se3 (amorphous): optical gap 1.73 eV (300 K, bulk glass).", "Measured on As2Se3 (amorphous): optical gap 1.73 eV (optical absorption and reflectivity).", "Measured on As2Se3 (amorphous): optical gap 1.8 eV (300 K, optical absorption).", "Measured on As2Se3 (phase not stated): smallest direct gap 2.0 eV (single crystal, 300 K, optical absorption).", "Measured on As2Se3 (phase not stated): smallest direct gap 2.2 eV (single crystal, optical absorption and photoconduction)."], "structure": {"cell": {"a": 3.772, "c": 28.113}, "sites": [["As", "6c", 0, 0, 0.3956], ["Se", "3a", 0, 0, 0], ["Se", "6c", 0, 0, 0.2193]], "relaxed_in": "r²SCAN+rVV10", "starting_structure": "a calculated one from the Open Quantum Materials Database"}, "ground_state": {"method": "r²SCAN+rVV10", "program": "dft", "energy_above_hull_meV_per_atom": 36, "band_gap_eV": 0.57, "magnetic_order": "none"}, "notes_on_the_results": {"notes": ["G₀W₀ starts from r²SCAN without rVV10, whose gap on this structure is 0.58 eV.", "Other k-points, in another valley or along a flat band, lie so near an edge in energy that whether the gap is direct is too close to tell. Taken at face value, the valence band is about as high at a point near k = (0.17, 0, 1.49) as at Γ.", "On 128 k-points, with the screening and the empty bands cut off at 100 eV, G₀W₀'s gap is an unconverged 0.69 eV. Extrapolating the mesh, from 64 and 128 points, changes that by +0.02 eV. Extrapolating the basis, by runs with harder PAW files and cutoffs of up to 400 eV on a coarser mesh, and by a remainder that is fitted to higher cutoffs in small cells, changes it by +0.05 eV. The numerical error is about ±0.06 eV, mostly from the basis.", "The remaining notes are on the crystal's structure and ground state.", "The crystal lies 36 meV per atom above another structure of this formula, a measured one (COD 9011471) in space group P2_1/c."]}, "run_times": {"this_property": ["G₀W₀@r²SCAN quasiparticle energies with their ground state, 4 runs (5 atoms): from 7 s (4 k-points, 301 bands, 100 eV screening cutoff) to 15 s (4 k-points, 1,138 bands, 260 eV screening cutoff) on 4 vCPUs (AMD EPYC), summing to 45 s.", "G₀W₀@r²SCAN quasiparticle energies with their ground state, 2 runs (5 atoms): 13 s (128 k-points, 301 bands, 100 eV screening cutoff) and 19 s (4 k-points, 2,136 bands, 400 eV screening cutoff) on 16 vCPUs (AMD EPYC).", "r²SCAN+rVV10 single point with band energies (5 atoms, 242 k-points, bands at 16 k-points): 6 s on 4 vCPUs (AMD EPYC).", "r²SCAN single point, 2 runs (5 atoms): 6 s (100 k-points) and 7 s (432 k-points) on 4 vCPUs (AMD EPYC).", "r²SCAN single point with band energies, 4 runs (5 atoms, 242 k-points): from 8 s (bands at 51 k-points) to 13 s (bands at 24 k-points) on 4 vCPUs, summing to 40 s.", "r²SCAN+SOC single point with band energies (5 atoms, 144 k-points, with a search for the band edges over many further k-points): 5 s on 16 vCPUs (AMD EPYC).", "Together these used 17 vCPU-minutes."]}}